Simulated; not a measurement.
{"formula": "MnCrO4", "space_group": "P2/c", "property": "electric field gradients and quadrupole couplings", "method": {"name": "r²SCAN+U (U = 1.7 eV on Mn and 1 eV on Cr)", "program": "dft", "known_error": "In our tests on 74 crystals, none a known magnet or with a U, 83 quadrupole couplings lay typically 10% from the measured ones, but small ones can be far off, and in four salts with nearly degenerate d orbitals Fe's Mössbauer splittings were mostly 1.6 to 3 times too large."}, "notes": ["The gradients are for atoms at rest. Vzz is the tensor's principal value of largest size. A coupling is the size of eQVzz/h, for the isotope's tabulated quadrupole moment Q (Stone, IAEA, INDC(NDS)-0833, 2021). A site's number counts its element's sites in the structure's order.", "The gradients are those of the magnetic state, whose order, uneven filling of the orbitals or slight distortion can give a site a gradient or an asymmetry that the structure's symmetry forbids. Where it makes a site's atoms differ, the largest is given. An NQR line leaves out the hyperfine field of that order, which would split it.", "The remaining notes are on the crystal's structure and ground state.", "r²SCAN+U can choose the wrong magnetic order, or give one to a crystal that really has none."], "caution": "Some of these results are doubtful; see the notes after them.", "structure": {"cell": {"a": 4.287, "b": 5.316, "c": 4.881, "beta": 89.3}, "sites": [["Mn", "2e", 0, 0.142, 0.25], ["Cr", "2f", 0.5, 0.6405, 0.25], ["O", "4g", 0.2345, 0.1144, 0.9191], ["O", "4g", 0.2622, 0.3873, 0.4172]], "relaxed_in": "r²SCAN+U (U = 1.7 eV on Mn and 1 eV on Cr)", "starting_structure": "a guess, made by putting other elements into another crystal's structure, and relaxing or resizing it with learned potentials"}, "values": {"sites": {"Mn": {"Vzz_1e21_V_per_m2": 0.88, "asymmetry": 0.77, "Vzz_axis": "at 82° to its shortest bond (to O)", "isotope": "55Mn", "quadrupole_coupling_size_MHz": 7.04, "highest_NQR_line_MHz": 1.93}, "Cr": {"Vzz_1e21_V_per_m2": -5.84, "asymmetry": 0.37, "isotope": "53Cr", "quadrupole_coupling_size_MHz": 21.2, "highest_NQR_line_MHz": 10.8}, "O1": {"Vzz_1e21_V_per_m2": -8.66, "asymmetry": 0.04, "isotope": "17O", "quadrupole_coupling_size_MHz": 5.36, "highest_NQR_line_MHz": 1.61}, "O2": {"Vzz_1e21_V_per_m2": 5.41, "asymmetry": 0.96, "isotope": "17O", "quadrupole_coupling_size_MHz": 3.35, "highest_NQR_line_MHz": 0.891}}}, "ground_state": {"method": "r²SCAN+U", "program": "dft", "energy_above_hull_meV_per_atom": 46, "magnetic_order": "ferromagnetic"}, "notes_on_the_results": {"notes": ["By Löwdin's projections, Mn's d orbitals hold 4.94 electrons, and dxy + dx²−y² − (dxz + dyz)/2 − dz² is +0.01, with z along the axis of Vzz. These counts move charge from anions to cations, so they compare only between sites with like neighbours, and to about 0.03 electron. A positive imbalance makes Vzz more positive, but uneven p orbitals, which aren't counted, often outweigh it.", "At Cr, O1 and O2, a coarser mesh of k-points may change the gradient by up to a quarter, or by 0.04 × 10²¹ V/m² where it is small.", "Where the asymmetry is near 1, Vzz's sign and axis say little.", "The remaining notes are on the crystal's structure and ground state.", "The gap depends on the magnetic order: on the k-points of the final runs in r²SCAN+U, an order with opposed spins at +10.1 meV per Mn or Cr atom has a gap of about 0.4 eV, where the given order has none.", "The electrons with a U may settle in several states, and this is the lowest that a search found in this cell.", "The crystal comes out as a metal with its U, which suits insulators: a U favours moments, and an order of charges or orbitals that would open a gap can be missed."]}, "run_times": {"this_property": ["r²SCAN+U single point with electric field gradients, 2 runs (12 atoms, spin-polarised): 40 s (784 k-points) and 69 s (1,680 k-points) on 16 vCPUs (AMD EPYC).", "r²SCAN+U single point (12 atoms, 864 k-points, spin-polarised): 43 s on 16 vCPUs (AMD EPYC).", "Together these used 41 vCPU-minutes."]}}